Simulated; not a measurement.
{"formula": "Hg2CdSeS2", "space_group": "Cmc2_1", "property": "shifts of the vibrations at Γ with pressure", "method": {"name": "harmonic modes at Γ, from force constants by displacements in r²SCAN+rVV10, in cells with 1% less and more volume, with the shape and atoms relaxed", "program": "The DFT code, with our own scripts for the modes and their slopes", "known_error": "In our tests on 14 insulators without moments, half of 62 measured slopes, all under 10 cm⁻¹ per GPa, were met within 0.4, and nine in ten within 1.1."}, "notes": ["A Grüneisen parameter is −d ln ν/d ln V, and a slope is that times the frequency over the bulk modulus, both at zero pressure and 0 K.", "Under 50 cm⁻¹ neither a Grüneisen parameter nor a slope counts as a value, since a small error in the forces can change them much.", "In our tests, two codes' Grüneisen parameters differed by up to 0.15 for lines above 170 cm⁻¹, and mostly by up to 0.4 for those from 90 to 150, and none under 90 was compared. For a line near 90 cm⁻¹ that pressure softens fast, they were −5.9 and −4.4.", "Polar modes are taken at their transverse frequencies.", "The values leave out spin–orbit coupling."], "caution": "The crystal's structure or ground state is in some doubt; see the notes after the results.", "values": {"highest_mode_slope_cm-1_per_GPa": 7.4, "highest_mode_gruneisen_parameter": 1.53, "least_gruneisen_parameter_of_modes_from_50_cm-1": 1.1, "modes": [{"frequency_cm-1": 21, "symmetry": "A2", "allowed_in": "Raman", "gruneisen_parameter": null, "slope_cm-1_per_GPa": null, "kinetic_energy_and_motion": "Hg 80%"}, {"frequency_cm-1": 21, "symmetry": "A1", "allowed_in": "Raman and infrared", "gruneisen_parameter": null, "slope_cm-1_per_GPa": null, "kinetic_energy_and_motion": "Hg 83%"}, {"frequency_cm-1": 30, "symmetry": "A2", "allowed_in": "Raman", "gruneisen_parameter": null, "slope_cm-1_per_GPa": null, "kinetic_energy_and_motion": "Hg 94%"}, {"frequency_cm-1": 31, "symmetry": "B1", "allowed_in": "Raman and infrared", "gruneisen_parameter": null, "slope_cm-1_per_GPa": null, "kinetic_energy_and_motion": "Hg 95%"}, {"frequency_cm-1": 36, "symmetry": "B1", "allowed_in": "Raman and infrared", "gruneisen_parameter": null, "slope_cm-1_per_GPa": null, "kinetic_energy_and_motion": "Hg 64%, Cd 27%"}, {"frequency_cm-1": 36, "symmetry": "A1", "allowed_in": "Raman and infrared", "gruneisen_parameter": null, "slope_cm-1_per_GPa": null, "kinetic_energy_and_motion": "Hg 71%, Cd 18%"}, {"frequency_cm-1": 37, "symmetry": "B2", "allowed_in": "Raman and infrared", "gruneisen_parameter": null, "slope_cm-1_per_GPa": null, "kinetic_energy_and_motion": "Hg 75%"}, {"frequency_cm-1": 43, "symmetry": "A1", "allowed_in": "Raman and infrared", "gruneisen_parameter": null, "slope_cm-1_per_GPa": null, "kinetic_energy_and_motion": "Cd 55%, Hg 23%, Se 22%"}, {"frequency_cm-1": 44, "symmetry": "A2", "allowed_in": "Raman", "gruneisen_parameter": null, "slope_cm-1_per_GPa": null, "kinetic_energy_and_motion": "Hg 55%, Cd 35%"}, {"frequency_cm-1": 45, "symmetry": "B2", "allowed_in": "Raman and infrared", "gruneisen_parameter": null, "slope_cm-1_per_GPa": null, "kinetic_energy_and_motion": "Cd 44%, Hg 41%"}, {"frequency_cm-1": 93, "symmetry": "B2", "allowed_in": "Raman and infrared", "gruneisen_parameter": 1.2, "slope_cm-1_per_GPa": 1.9, "kinetic_energy_and_motion": "Hg 74%, Cd 17%"}, {"frequency_cm-1": 101, "symmetry": "B1", "allowed_in": "Raman and infrared", "gruneisen_parameter": 1.3, "slope_cm-1_per_GPa": 2.3, "kinetic_energy_and_motion": "Hg 60%, Cd 32%"}, {"frequency_cm-1": 102, "symmetry": "A1", "allowed_in": "Raman and infrared", "gruneisen_parameter": 1.3, "slope_cm-1_per_GPa": 2.2, "kinetic_energy_and_motion": "Cd 51%, Hg 44%"}, {"frequency_cm-1": 103, "symmetry": "A2", "allowed_in": "Raman", "gruneisen_parameter": 1.2, "slope_cm-1_per_GPa": 2.1, "kinetic_energy_and_motion": "Hg 51%, Cd 44%"}, {"frequency_cm-1": 106, "symmetry": "B2", "allowed_in": "Raman and infrared", "gruneisen_parameter": 1.1, "slope_cm-1_per_GPa": 1.9, "kinetic_energy_and_motion": "Cd 55%, Hg 35%"}, {"frequency_cm-1": 154, "symmetry": "B1", "allowed_in": "Raman and infrared", "gruneisen_parameter": 1.8, "slope_cm-1_per_GPa": 4.7, "kinetic_energy_and_motion": "Se 71%"}, {"frequency_cm-1": 157, "symmetry": "A2", "allowed_in": "Raman", "gruneisen_parameter": 1.8, "slope_cm-1_per_GPa": 4.9, "kinetic_energy_and_motion": "Se 85%"}, {"frequency_cm-1": 159, "symmetry": "A1", "allowed_in": "Raman and infrared", "gruneisen_parameter": 2.0, "slope_cm-1_per_GPa": 5.5, "kinetic_energy_and_motion": "Se 64%, Cd 22%"}, {"frequency_cm-1": 165, "symmetry": "B2", "allowed_in": "Raman and infrared", "gruneisen_parameter": 1.9, "slope_cm-1_per_GPa": 5.4, "kinetic_energy_and_motion": "Se 54%, Cd 31%"}, {"frequency_cm-1": 173, "symmetry": "A1", "allowed_in": "Raman and infrared", "gruneisen_parameter": 2.0, "slope_cm-1_per_GPa": 5.9, "kinetic_energy_and_motion": "Se 63%, Cd 23%"}, {"frequency_cm-1": 180, "symmetry": "B2", "allowed_in": "Raman and infrared", "gruneisen_parameter": 1.78, "slope_cm-1_per_GPa": 5.5, "kinetic_energy_and_motion": "Se 79%, Cd 18%"}, {"frequency_cm-1": 214, "symmetry": "A1", "allowed_in": "Raman and infrared", "gruneisen_parameter": 2.14, "slope_cm-1_per_GPa": 7.8, "kinetic_energy_and_motion": "S 75%, Se 17%; stretches Hg–S"}, {"frequency_cm-1": 220, "symmetry": "B2", "allowed_in": "Raman and infrared", "gruneisen_parameter": 1.76, "slope_cm-1_per_GPa": 6.6, "kinetic_energy_and_motion": "S 78%; stretches Hg–S"}, {"frequency_cm-1": 237, "symmetry": "B1", "allowed_in": "Raman and infrared", "gruneisen_parameter": 1.7, "slope_cm-1_per_GPa": 6.9, "kinetic_energy_and_motion": "S 85%; stretches Hg–S"}, {"frequency_cm-1": 245, "symmetry": "A1", "allowed_in": "Raman and infrared", "gruneisen_parameter": 1.64, "slope_cm-1_per_GPa": 6.8, "kinetic_energy_and_motion": "S 89%; stretches Hg–S"}, {"frequency_cm-1": 250, "symmetry": "A2", "allowed_in": "Raman", "gruneisen_parameter": 1.79, "slope_cm-1_per_GPa": 7.6, "kinetic_energy_and_motion": "S 89%; stretches Hg–S"}, {"frequency_cm-1": 254, "symmetry": "A2", "allowed_in": "Raman", "gruneisen_parameter": 1.73, "slope_cm-1_per_GPa": 7.5, "kinetic_energy_and_motion": "S 97%; stretches Hg–S"}, {"frequency_cm-1": 257, "symmetry": "B1", "allowed_in": "Raman and infrared", "gruneisen_parameter": 1.87, "slope_cm-1_per_GPa": 8.2, "kinetic_energy_and_motion": "S 93%; stretches Hg–S"}, {"frequency_cm-1": 267, "symmetry": "A2", "allowed_in": "Raman", "gruneisen_parameter": 1.68, "slope_cm-1_per_GPa": 7.6, "kinetic_energy_and_motion": "S 90%; stretches Cd–S and Hg–S"}, {"frequency_cm-1": 268, "symmetry": "B2", "allowed_in": "Raman and infrared", "gruneisen_parameter": 1.56, "slope_cm-1_per_GPa": 7.1, "kinetic_energy_and_motion": "S 95%; stretches Hg–S and Cd–S"}, {"frequency_cm-1": 281, "symmetry": "B2", "allowed_in": "Raman and infrared", "gruneisen_parameter": 1.65, "slope_cm-1_per_GPa": 7.9, "kinetic_energy_and_motion": "S 96%; stretches Hg–S"}, {"frequency_cm-1": 285, "symmetry": "A1", "allowed_in": "Raman and infrared", "gruneisen_parameter": 1.49, "slope_cm-1_per_GPa": 7.2, "kinetic_energy_and_motion": "S 94%; stretches Hg–S and Cd–S"}, {"frequency_cm-1": 285, "symmetry": "B1", "allowed_in": "Raman and infrared", "gruneisen_parameter": 1.53, "slope_cm-1_per_GPa": 7.4, "kinetic_energy_and_motion": "S 92%; stretches Hg–S and Cd–S"}], "bulk_modulus_GPa": 59, "percent_change_of_axes_for_1_percent_of_volume": {"a": 0.35, "b": 0.35, "c": 0.3}}, "structure": {"cell": {"a": 12.642, "b": 7.3, "c": 6.891}, "sites": [["Hg", "8b", 0.1714, 0.1621, 0], ["Cd", "4a", 0, 0.3235, 0.4831], ["Se", "4a", 0, 0.3321, 0.8667], ["S", "8b", 0.1674, 0.1657, 0.371]], "relaxed_in": "r²SCAN+rVV10", "starting_structure": "a calculated one from the Alexandria database"}, "ground_state": {"method": "r²SCAN+rVV10", "program": "dft", "energy_above_hull_meV_per_atom": 43, "magnetic_order": "none"}, "notes_on_the_results": {"notes": ["A separate calculation of its harmonic spectrum, by frozen waves, found no imaginary mode at its own wavevectors.", "The remaining notes are on the crystal's structure and ground state.", "In r²SCAN+rVV10, a gap as narrow as this crystal's is often half the real one, or less."]}, "run_times": {"this_property": ["r²SCAN+rVV10 relaxation in a fixed cell, 6 runs (12 atoms, 120 k-points): from 13 s (1 step) to 38 s (5 steps) on 16 vCPUs (AMD EPYC), summing to 2.6 min.", "r²SCAN+rVV10 finite-difference Γ-point phonons with their ground state, 4 runs (12 atoms): from 3.5 min (120 k-points) to 14 min (504 k-points) on 16 vCPUs (AMD EPYC), summing to 41 min.", "Together these used 12 vCPU-hours."]}}